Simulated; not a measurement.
{"property": "capture of carriers at a defect's level", "host": "hexagonal La₂O₃", "formula": "La2O3", "space_group": "P-3m1", "defect": "vanadium (V, which isn't a vacancy) on a site of La", "symbol": "V_La", "level": "(+2/+1)", "series": ["Capture at the levels of V_La in hexagonal La₂O₃", "Capture at the (+2/+1) level of V_La in hexagonal La₂O₃, alone and with a neighbouring defect", "Capture at the (+2/+1) level of defects on a site of La in hexagonal La₂O₃", "Capture at the (+2/+1) level of V on a cation's site, in several hosts"], "method": "Every value is calculated by DFT, and not measured, in our plane-wave PAW DFT code. Each is under its method's name: the screened hybrid HSE06; DD-r²SCAN, which is r²SCAN with a share of 1/ε∞ = 0.225 of unscreened exact exchange; the middle-range hybrid HISS; or plain r²SCAN, whose gap is too narrow. The cell has 120 sites, on r²SCAN's lattice, with one mean-value k-point and smooth cutoffs centred on 510 eV (HSE06 and HISS) and 540 eV (DD-r²SCAN and r²SCAN). Each charge's start came from a search of many sites, shapes and spins in r²SCAN and HSE06. HSE06 relaxed those starts. To find two states that a downhill path joins, one charge's structure is then given the other charge and relaxed. Each method relaxed both states at those spins, and followed each along the line through the minima, with closed shells kept unpolarised. Lower electronic states were searched for at both minima's structures, and not at the other points. The points take a looser SCF tolerance than the default, which moved a test's energy by under 0.2 meV. Where the carrier leaves its orbital on the defect, the difference of the two curves is extended as a straight line. Levels have Kumagai and Oba's correction (Phys. Rev. B 89, 195205), and count from that method's own band edges. The ions beyond the cell are added, as a second vibration that a point charge displaces, to the relaxation energies, Huang–Rhys factors, light, barriers and cross-sections. Cross-sections follow Alkauskas, Yan and Van de Walle (Phys. Rev. B 90, 075202), on each method's anharmonic curves. All take HSE06's electron–phonon coupling with the bands within 26 meV of the edge, uncorrected for the cell's charge, and a point charge's Sommerfeld factor at HSE06's harmonic mean mass. That analysis is by our own code. There is no spin–orbit coupling, dispersion term, vibrational entropy or narrowing of the gap by vibrations.", "lab_check": {"result": "This kind missed most of the marks that were set before it was compared with measurements. Only its levels passed. The figures are HSE06's, mostly for Si, Ge and GaN, and no gate oxide or silicon nitride was checked.", "levels": "Passed in HSE06 and DD-r²SCAN, and missed in the other two. 55 of 57 were found, and missed by 0.13 eV on average (10% of the gap), and by up to 0.67. DD-r²SCAN's missed by 0.13, HISS's by 0.18 and r²SCAN's by 0.28. Differences within a host missed by 0.14 eV, which is 90% of their mean size, though those over 0.2 eV had the right sign in 93% of pairs. The only three in oxides (Ga₂O₃ and ZnO) were all about 0.4 eV too shallow (34 to 71% of their depth). HSE06's gaps of GaN and AlN are 8% too narrow, and the other hybrids' 5 to 16% too wide. Oxides' gaps may be further off.", "relaxation_energies": "Missed. 20 were too large by 0.17 eV on average (53% of the measured mean), as an offset and not a factor, and the other hybrids' were larger still. In GaN about 0.07 eV of that comes from how the measured ones are defined. Changes within a host were good to 28%, and those over 0.1 eV had the right sign in 96% of pairs. Ten phonon energies were 37% too low, largely as they leave out the ions beyond the cell.", "light": "Missed. All 16 energies were too low, by 0.45 eV on average (17%; DD-r²SCAN's missed by 12% and HISS's by 11%) and by up to 1.3 in ZnO, though changes over 0.2 eV within a host all had the right sign. Ten widths in GaN were within 11% on average, but their order was unreliable.", "cross_sections": "Missed badly. 30 of 44 got a value. The 16 that release under three times their relaxation energy were off by a median factor of 10, and by up to 10⁵. The other 14 were off by a median factor of about 6,000, and by up to 10¹⁰ or more, nearly all too low, as were all 7 at attractive centres.", "barriers": "Missed. The cross-sections' own had a value for only 11, which missed by 0.02 eV on average, or as much as their size. Of the 16 classical barriers on the curves, 8 were under 0.1 eV, and the rest were 0.12 to 2.3 eV. So a high barrier or a small cross-section here doesn't show that the real capture is slow."}, "known_error": "A random sample, of 69 levels of 25 defects, was repeated in HSE06 in a cell about twice as large, at one k-point. In gaps over 2 eV the levels moved by 0.3% of the gap on average, the relaxation energies by 1.5% of their mean and the barriers by 5% of theirs. In narrower gaps those were 1.3%, 7% and 27%, the last mostly in a few cases. Cross-sections typically moved under twofold, but at worst by over 10⁵ (in Ge). By the later, fuller set of those repeats, about one in nine distances between the minima, and one in seven Huang–Rhys factors, moved by 10% or more. Searching 26 crossings in all coordinates changed their barriers by about 20% of their mean, and lowered 5 by over 0.1 eV. In a small cell, VASP's HSE06 repeated 172 sums of the two relaxation energies to 0.3% of their mean in the wider gaps, and to 0.5% in the narrower. In one more it ended in another electronic state, and was 55% higher. A barrier that rests on an extended curve is rough. Searching 47 defects again, with three times the random moves, found a state that was over 0.1 eV lower at 5 of their 154 stable charges (3%), all in oxides.", "definitions": "Q is the mass-weighted distance along the straight line from the higher charge's minimum (x = 0) to the lower's (x = 1). A charge's relaxation energy is its energy at the other's structure above its own minimum. Its phonon energy is from the cell's curvature along Q about that minimum, and its Huang–Rhys factor counts the phonons in its relaxation. A barrier on the curves is the least classical energy at which the two states meet, with the carrier at its band's edge. Tunnelling or a crossing off the line can make a real activation energy far lower, and a repulsive centre's field adds to it. Marcus's is (released − λ)²/4λ, for the mean relaxation energy λ, where the two are within twofold. A capture is inverted if it releases more than the final charge's relaxation energy. Light's energies are vertical ones, between the level and that band's edge. They're given where they lie in the gap and both charges keep the carrier on the defect, and don't show that it glows. A width is at half height, for a Gaussian. It takes one vibration along the line for all those in the cell, and so is narrower than they would give wherever soft and stiff ones both take part. A cross-section is for direct capture by many phonons alone, into one final structure, and is the coefficient over √(3kT/m), with the density-of-states mass. It leaves out capture through excited or hydrogen-like states, other vibrations, Auger capture and light, so a real one can be far larger. The carrier is taken to be in its band, though many oxides trap holes by themselves. A host's atom between the sites, with an empty site beside it, has sometimes just swung aside by about 1 Å, with its bonds whole. A small v is a vacancy.", "notes_with_values_in_HSE06_unless_they_name_another_method": ["In this host HSE06 traps a hole with no defect, about 0.29 eV from its band's edge. So a defect binds one only by as much as its level is deeper than that."], "band_gap_eV": {"HSE06": 5.24, "DD-r²SCAN": 6.03, "HISS": 5.89, "r²SCAN": 4.23}, "level_above_valence_band_eV": {"HSE06": 2.51, "DD-r²SCAN": 2.77, "HISS": 2.55, "r²SCAN": 2.17}, "distance_between_the_minima_u½Å": {"HSE06": 2.99, "DD-r²SCAN": 2.94, "HISS": 2.92, "r²SCAN": 2.9}, "longest_move_of_an_atom_Å": {"HSE06": 0.19, "DD-r²SCAN": 0.19, "HISS": 0.18, "r²SCAN": 0.18}, "part_of_each_relaxation_energy_from_ions_beyond_the_cell_eV": 0.31, "states": [{"charge": 2, "net_spin_μB": 0, "structure_in_HSE06": "One V lies 0.86 Å from a 7-fold site of La, with 4 O at 1.70 to 1.72 Å.", "relaxation_energy_eV": {"HSE06": 1.39, "DD-r²SCAN": 1.43, "HISS": 1.5, "r²SCAN": 1.23}, "phonon_energy_meV": {"HSE06": 33, "DD-r²SCAN": 34, "HISS": 35, "r²SCAN": 32}, "Huang_Rhys_factor": {"HSE06": 38.0, "DD-r²SCAN": 38.0, "HISS": 39.0, "r²SCAN": 34.0}}, {"charge": 1, "net_spin_μB": 1, "structure_in_HSE06": "One V lies 0.78 Å from a 7-fold site of La, with 4 O at 1.76 to 1.85 Å.", "relaxation_energy_eV": {"HSE06": 1.42, "DD-r²SCAN": 1.46, "HISS": 1.53, "r²SCAN": 1.25}, "phonon_energy_meV": {"HSE06": 32, "DD-r²SCAN": 33, "HISS": 35, "r²SCAN": 31}, "Huang_Rhys_factor": {"HSE06": 39.0, "DD-r²SCAN": 39.0, "HISS": 40.0, "r²SCAN": 35.0}}], "electron_capture": {"reaction": "V_La(+2) + e⁻ → V_La(+1)", "centre": "attractive", "energy_released_eV": {"HSE06": 2.72, "DD-r²SCAN": 3.26, "HISS": 3.35, "r²SCAN": 2.06}, "barrier_rests_on_an_extended_curve_in": "HSE06, DD-r²SCAN, HISS and r²SCAN", "Marcus's_barrier_eV": {"HSE06": 0.31, "DD-r²SCAN": 0.57, "HISS": 0.55, "r²SCAN": 0.14}, "emitted_light_eV": {"HSE06": 1.31, "DD-r²SCAN": 1.8, "HISS": 1.81, "r²SCAN": 0.81}, "its_width_at_0_K_eV": {"HSE06": 0.54, "DD-r²SCAN": 0.55, "HISS": 0.58, "r²SCAN": 0.5}, "absorbed_light_that_frees_the_carrier_eV": {"HSE06": 4.12, "DD-r²SCAN": 4.69, "HISS": 4.84, "r²SCAN": 3.29}, "doubts_on_the_cross_section": "With the coupling at V_La(+2) instead, HSE06 gives 6.9e-20 cm². An attractive centre often captures much faster through its hydrogen-like states.", "direct_multiphonon_cross_section_at_300_K_cm²": {"HSE06": 2e-17, "DD-r²SCAN": 2.5e-20, "HISS": 4.3e-20, "r²SCAN": 2e-15}, "its_range_among_the_hybrids_in_decades": 2.9, "in_HSE06": {"coupling_eV_per_u½Å": 0.02, "coupling_taken_at": "V_La(+1)", "Sommerfeld_factor_at_300_K": 13.0, "coefficient_at_300_K_cm³_per_s": 2.3e-10, "cross_section_cm²": {"150 K": 3.6e-18, "450 K": 9e-17}, "its_activation_energy_near_300_K_eV": 0.09}}, "hole_capture": {"reaction": "V_La(+1) + h⁺ → V_La(+2)", "centre": "repulsive", "energy_released_eV": {"HSE06": 2.51, "DD-r²SCAN": 2.77, "HISS": 2.55, "r²SCAN": 2.17}, "Marcus's_barrier_eV": {"HSE06": 0.22, "DD-r²SCAN": 0.31, "HISS": 0.18, "r²SCAN": 0.17}, "emitted_light_eV": {"HSE06": 1.12, "DD-r²SCAN": 1.35, "HISS": 1.05, "r²SCAN": 0.93}, "its_width_at_0_K_eV": {"HSE06": 0.53, "DD-r²SCAN": 0.54, "HISS": 0.56, "r²SCAN": 0.49}, "absorbed_light_that_frees_the_carrier_eV": {"HSE06": 3.93, "DD-r²SCAN": 4.23, "HISS": 4.08, "r²SCAN": 3.41}, "doubts_on_the_cross_section": "The coupling is that of one of several orbitals of nearly the same energy, so the carrier's own may differ.", "direct_multiphonon_cross_section_at_300_K_cm²": {"HSE06": 1.5e-19, "DD-r²SCAN": 1e-20, "HISS": 5.2e-19, "r²SCAN": 5.3e-19}, "its_range_among_the_hybrids_in_decades": 1.7, "in_HSE06": {"coupling_eV_per_u½Å": 0.014, "coupling_taken_at": "V_La(+2)", "Sommerfeld_factor_at_300_K": 0.02, "coefficient_at_300_K_cm³_per_s": 1.1e-12, "cross_section_cm²": {"150 K": 7.1e-21, "450 K": 1.1e-18}, "its_activation_energy_near_300_K_eV": 0.13}}, "agreement_between_methods": {"the_level_lies": {"in the gap's lower half": "HSE06, DD-r²SCAN and HISS", "in the gap's upper half": "r²SCAN"}, "the_lower_barrier_on_the_curves_is": {"the hole's": "HSE06, DD-r²SCAN and HISS", "the electron's": "r²SCAN"}, "the_electron's_capture_is": {"inverted": "HSE06, DD-r²SCAN, HISS and r²SCAN"}, "the_hole's_capture_is": {"inverted": "HSE06, DD-r²SCAN, HISS and r²SCAN"}, "range_of_λ_among_the_hybrids_as_percent_of_its_mean": 7}, "atoms_in_HSE06": {"orbital_that_takes_the_carrier": "By Löwdin's projections at x = 0.5 and one k-point, which can make like atoms differ, it has 72% on V1 (mostly d), 9% on O3 (mostly p) and 6% on O4 (mostly p), and 0% on the half of the atoms that is furthest from the defect.", "bonds_and_near_distances_that_change_most_Å_from_+2_to_+1": ["La1–O3 2.868 → 2.618", "La3–O1 2.933 → 2.722", "La2–O2 2.869 → 2.701", "O3–V1 1.701 → 1.851", "O3–La5 2.711 → 2.574", "O3–La4 2.700 → 2.562"], "columns": "atom | place at x = 0, in Å from the defect's middle | move to x = 1, in Å | moments at x = 0 and 1, in μB | Bader charges likewise", "nearest_atoms": ["V1 | 0.00 0.00 0.00 | 0.03 -0.01 0.07 | 0.00 0.90 | 2.30 2.13", "O1 | 0.00 -1.66 0.35 | -0.03 -0.10 -0.11 | 0.00 -0.01 | -1.17 -1.27", "O2 | 1.45 0.84 0.32 | 0.07 0.08 -0.08 | 0.00 -0.01 | -1.17 -1.27", "O3 | -1.45 0.84 0.32 | -0.13 0.07 -0.13 | 0.00 0.04 | -1.17 -1.33", "O4 | 0.00 -0.01 -1.72 | 0.01 0.00 -0.04 | 0.00 0.04 | -1.21 -1.29", "La1 | -2.05 1.18 -2.46 | 0.04 -0.03 0.09 | 0.00 0.01 | 2.14 2.14", "La2 | 2.05 1.18 -2.46 | -0.04 -0.01 0.06 | 0.00 0.00 | 2.14 2.14", "La3 | 0.00 -2.37 -2.50 | -0.01 0.04 0.08 | 0.00 0.00 | 2.14 2.15", "La4 | -1.90 3.44 0.90 | 0.00 -0.07 -0.04 | 0.00 0.00 | 2.16 2.16", "La5 | -3.93 -0.08 0.90 | 0.07 0.03 -0.04 | 0.00 0.00 | 2.16 2.16"]}, "curves_in_HSE06": {"columns": "x | Q in u½Å | the cell's energy in eV above its own minimum, of V_La(+2) | of V_La(+1). Brackets mark a point that the curve leaves out, as one charge's electrons are changing their state there or before it, and a dash one that wasn't obtained.", "points": ["-1.46 | -4.35 | 2.605 | –", "-1.08 | -3.22 | 1.405 | –", "-0.71 | -2.13 | 0.606 | –", "-0.35 | -1.05 | 0.146 | (1.961)", "0.00 | 0.00 | 0.000 | 1.110", "0.25 | 0.75 | 0.071 | 0.630", "0.50 | 1.49 | 0.280 | 0.280", "0.75 | 2.24 | 0.619 | 0.070", "1.00 | 2.99 | 1.082 | 0.000", "1.35 | 4.04 | 1.930 | 0.140", "1.73 | 5.17 | 3.063 | 0.599", "2.12 | 6.33 | 4.426 | 1.399", "2.53 | 7.55 | 6.041 | 2.600"]}, "host_crystal": {"primitive_cell_Å": ["3.9352 0.0000 0.0000", "-1.9676 3.4080 0.0000", "0.0000 0.0000 6.1270"], "supercell_matrix": [[2, 4, 0], [2, -2, 0], [-1, -2, -2]], "nearest_image_Å": 13.6, "means_over_directions_in_r²SCAN": {"optical_permittivity": 4.45, "static_permittivity": 26.2, "mean_longitudinal_optical_phonon_meV": 64}, "masses_of_one_band_and_valley_in_HSE06": {"electron": {"density_of_states": 1.0, "harmonic_mean": 1.0}, "hole": {"density_of_states": 2.3, "harmonic_mean": 1.9}}}, "run_times": ["HSE06 relaxation and search for lower electronic states in our DFT code, 3 runs (120 atoms): 22 to 50 s each on one H100.", "HSE06 in our DFT code: both charges' relaxations, the points of both curves, and the searches for lower electronic states (120 atoms): 237 s on one H100.", "HSE06 relaxation of the perfect supercell, and band edges in the primitive cell, in our DFT code (120 atoms): 19 s on one H200.", "HSE06 electron–phonon couplings with the band edges in our DFT code (120 atoms): 208 s on one H100.", "DD-r²SCAN in our DFT code: both charges' relaxations, the points of both curves, and the searches for lower electronic states (120 atoms): 321 s on one H100.", "DD-r²SCAN relaxation of the perfect supercell, and band edges in the primitive cell, in our DFT code (120 atoms): 19 s on one H200.", "HISS in our DFT code: both charges' relaxations, the points of both curves, and the searches for lower electronic states (120 atoms): 300 s on one H100.", "HISS relaxation of the perfect supercell, and band edges in the primitive cell, in our DFT code (120 atoms): 31 s on one H200.", "r²SCAN in our DFT code: both charges' relaxations, the points of both curves, and the searches for lower electronic states (120 atoms): 1,142 s on 32 vCPUs (AMD EPYC 9755).", "r²SCAN relaxation of the perfect supercell, and band edges in the primitive cell, in our DFT code (120 atoms): 18 s on 32 vCPUs (AMD EPYC)."]}